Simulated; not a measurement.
{"formula": "Ba4Eu4Zn3PtO15", "space_group": "P6_3mc", "property": "magnetic ordering temperature, exchange couplings and magnons", "method": {"name": "r²SCAN+U (U = 5.4 eV on Eu) linear response, with a classical Monte Carlo", "program": "The DFT code and UppASD 6.0.2", "known_error": "Our tests had too few crystals with such spins to give its error."}, "notes": ["These values belong to the calculated collinear order, which may well not be the real one, and another order would have others.", "The spins are turned slightly, with all the electrons free to relax, and the energy is mapped on E = −Σ J e·e over pairs of unit vectors, so a positive J favours parallel spins.", "The response is on a k-mesh of 36 points, with 552 empty bands and a smearing of 0.05 eV.", "The Curie–Weiss temperature is much rougher than an ordering temperature, and can have the wrong sign where couplings compete.", "With the same couplings, quantum spins S would have mean-field and Curie–Weiss temperatures (S + 1)/S times as large as these classical ones.", "The model leaves out the spins' dipolar energy, which matters where they order at a few kelvin.", "With a U the couplings and magnons may still be too strong. Classical spins order too low, which can hide that in the temperature.", "An element's sites are numbered as they come in the structure.", "The values leave out spin–orbit coupling.", "The remaining notes are on the crystal's structure and ground state.", "r²SCAN puts Eu's filled 4f levels too high, which narrows the gap of a compound of divalent Eu or closes it, and its volume can be 5% too small. It also binds trivalent Eu too weakly, by about 0.6 eV for each Eu atom beyond its usual error, in our test against measurement.", "The ground state's band edges weren't searched for again with spin–orbit coupling, so its gap with that may be too wide. The ground state's two gaps alone don't show whether spin–orbit coupling has inverted the bands.", "Beside the open 4f shell of trivalent Ce, Eu or Yb, the gap in r²SCAN usually opens at the 4f levels, and was 4 to 8 times too narrow in our tests on five oxides.", "r²SCAN can choose the wrong magnetic order, or give one to a crystal that really has none."], "caution": "Some of these results are doubtful; see the notes after them.", "structure": {"cell": {"a": 11.644, "c": 6.744}, "sites": [["Ba", "2b", "1/3", "2/3", 0], ["Ba", "6c", 0.1714, 0.8286, 0.3245], ["Eu", "2a", 0, 0, 0.5012], ["Eu", "6c", 0.4791, 0.5209, 0.6745], ["Zn", "6c", 0.1721, 0.8279, 0.8379], ["Pt", "2b", "1/3", "2/3", 0.4805], ["O", "6c", 0.0837, 0.9163, 0.7342], ["O", "6c", 0.2509, 0.7491, 0.653], ["O", "6c", 0.4162, 0.5838, 0.3195], ["O", "12d", 0.0572, 0.3961, 0.9663]], "relaxed_in": "r²SCAN", "starting_structure": "a measured one from the Crystallography Open Database"}, "values": {"curie_temperature_K": null}, "ground_state": {"method": "r²SCAN", "program": "dft", "energy_above_hull_meV_per_atom": 7, "magnetic_order": "ferromagnetic", "kind_of_order_is_decided_in_this_method": false}, "notes_on_the_results": {"notes": ["None of the figures below is given as a value, since its Eu has the moment of the trivalent ion, whose real orbital moment cancels its spin, so that the real crystal may lack the model's spins on Eu.", "In this calculation it is an insulator. Its spins are Eu1 6.00 and Eu2 6.00 μB, with what they induce around them.", "The chief couplings in meV, each with the first atom's number of such neighbours: Eu1–Eu1 +0.23 (2 at 3.37 Å); Eu2–Eu2 +0.19 (0.667 at 3.48 Å), +0.05 (1.33 at 3.48 Å), −0.16 (1.33 at 5.09 Å), −0.09 (0.667 at 5.09 Å), +0.01 (10 at 6.74 Å); Eu1–Eu2 +0.02 (6 at 5.95 Å), −0.02 (6 at 7.40 Å).", "All of one atom's couplings add up to: Eu1 +0.49, Eu2 +0.05 meV. The model fades them out between 7 and 14 Å, and each sum is of the faded ones, though the chief couplings are given whole. Pairs that the crystal's symmetry relates have different couplings in this order, which no Heisenberg model on a rigid lattice would give. The couplings are therefore averaged, and then add up to: Eu1 +0.49, Eu2 +0.05 meV.", "Cooled in UppASD, the model ends in a spiral or canted state, 0.08 meV per spin below this order. That gain is 50.6% of the cooled state's energy. In that state the Eu2–Eu2 pairs at 5.09 Å that are parallel in this order have a mean cosine of −0.50, and the Eu2–Eu2 pairs at 6.74 Å that are parallel in this order have a mean cosine of −0.20. That is for the averaged couplings. With those that were calculated, a small turn lowers this order's energy markedly, so a canted state or another order may lie lower.", "In a classical Monte Carlo (UppASD) the cooled state orders at 0.12 K, against 1.8 K in mean field. That state isn't the collinear order that was calculated. Couplings from small turns may not hold so far from the calculated order, so they suggest only that turning some spins would lower it. In one direction its order has next to no stiffness, since its layers or chains are hardly coupled or since couplings cancel, and a lone layer or chain of such spins never quite orders. So the Monte Carlo's figure is only an estimate: the temperature at which the order spreads across the finite sample that was simulated, or across one of its layers. Whether and where the real crystal orders would depend on its anisotropy and on quantum fluctuations, which are left out. The Curie–Weiss temperature is +0.62 K for these classical spins.", "In our tests this response put near neighbours' couplings up to about 4 meV too far in favour of the order that it started from. With couplings as weak as these, that can decide whether the order is stable, and raise its temperature and its magnons' energies and speeds.", "The remaining notes are on the crystal's structure and ground state.", "Its Eu has a moment of about 6 μB, which marks it as trivalent, or nearly so. The real trivalent ion has no moment in its ground state, since its orbital moment, which is left out here, cancels its spin. r²SCAN also puts its one empty majority-spin 4f level at or just above the Fermi level, which closes any real gap or makes it far too narrow.", "The magnetic order is undecided, since an order that lay near or below parallel spins in rougher runs has no final run on this structure.", "A distortion to a lower symmetry shifts atoms by up to 0.04 Å, which is averaged out in the structure that is given."]}, "run_times": {"this_property": ["r²SCAN+U single point (54 atoms, 24 k-points, spin-polarised, light settings): 95 s on 16 vCPUs (Intel Xeon).", "r²SCAN+U single point with exchange couplings (54 atoms, 36 k-points, spin-polarised): 91 min on 32 vCPUs (Intel Xeon).", "UppASD, classical Heisenberg Monte Carlo temperature scan with the model's ground state (8 spins and 474 couplings per cell, supercells of some thousands of spins): 1.9 min on 16 vCPUs (AMD EPYC).", "Together these used 49 vCPU-hours."]}}